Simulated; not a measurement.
{"formula": "Cu2O3", "space_group": "Cmmm", "property": "Bader charges", "method": {"name": "r²SCAN, with Bader's analysis of the density", "program": "our DFT code", "known_error": "In our tests on over 100 crystals, our DFT code's and VASP's mean charges of an element differed by 0.01 e in the median, and by about 0.3 e at most, in perchlorates, where our DFT code's match a calculation with all the electrons."}, "notes": ["Sites are numbered by element in the order of the structure's list, and are given only where an element's atoms differ by 0.05 e or more.", "A Bader charge is not an oxidation state: in a salt it's usually smaller, and in an alloy it also counts how the atoms share the space.", "Our own script averages the atoms' charges, and gives any maximum of the density on a bond between two like atoms of a non-metal or metalloid to those atoms.", "Electrons between the atoms, as in an electride, count as an atom's unless the density has a maximum there.", "The remaining notes are on the crystal's structure and ground state.", "Without a U, r²SCAN can turn an insulating oxide or halide with moments into a metal.", "r²SCAN can give a metal moments that are too large, or that the real one lacks, and can choose the wrong order."], "caution": "The crystal's structure or ground state is in some doubt; see the notes after the results.", "values": {"mean_charges_e": {"Cu": 1.37, "O": -0.91}, "charges_of_unlike_sites_e": {"Cu1": 1.33, "Cu2": 1.26, "Cu3": 1.44}, "mean_basin_volumes_Å3": {"Cu": 8.4, "O": 10.9}}, "structure": {"cell": {"a": 7.301, "b": 9.438, "c": 2.867}, "sites": [["Cu", "2a", 0, 0, 0], ["Cu", "2b", 0.5, 0, 0], ["Cu", "4f", 0.25, 0.25, 0.5], ["O", "4j", 0, 0.1301, 0.5], ["O", "8p", 0.1804, 0.3686, 0]], "relaxed_in": "r²SCAN", "starting_structure": "a calculated one from the Alexandria database"}, "ground_state": {"method": "r²SCAN", "program": "our DFT code", "energy_above_hull_meV_per_atom": 79, "magnetic_order": "ferromagnetic", "kind_of_order_is_decided_in_this_method": false}, "notes_on_the_results": {"notes": ["The remaining notes are on the crystal's structure and ground state.", "Another structure of this formula, one from the Materials Project in space group Fdd2, lies 6 meV per atom below the crystal.", "The magnetic order is undecided, since the lowest states are too close to rank with confidence."]}, "run_times": {"this_property": ["Our DFT code, r²SCAN single point with Bader charges (10 atoms, 1,056 k-points, spin-polarised): 23 s on 16 vCPUs (AMD EPYC)."]}}